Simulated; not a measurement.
{"formula": "InGaP2", "space_group": "R3m", "property": "core-level binding energy in X-ray photoemission", "of": {"line": "Ga 2p3/2"}, "method": {"name": "HSE06 without the valence electrons' spin–orbit coupling, with a core electron taken out of one atom in a supercell of 48 atoms, and the valence electrons relaxed (ΔSCF)", "program": "dft", "known_error": "In our tests without moments, this calculation in HSE06 put 15 measured lines of elements past Ti too low by 0.4 to 2.8 eV, so only differences between one element's crystals should be set against measurements."}, "notes": ["The hole leaves the supercell charged. The DFT code adds 0.21 eV for its periodic images, with the electrons' permittivity of 9.7 to 9.8 that it gives in r²SCAN.", "Counted from the valence band's top, an energy tells as much of that top as of the atom's charge, and a spectrum that is counted from the Fermi level would lie higher.", "The energies are the calculation's own, with no measured line to set their scale. In the supercell, the DFT code's search for a lower state of the electrons was off. Satellites, vibrations and surfaces are left out."], "caution": "The crystal's structure or ground state is in some doubt; see the notes after the results.", "values": {"binding_energy_from_the_valence_band_top_eV": 1113.75, "counted_from": "the valence band's top"}, "structure": {"cell": {"a": 4.014, "c": 19.761}, "sites": [["In", "3a", 0, 0, 0], ["Ga", "3a", 0, 0, 0.4997], ["P", "3a", 0, 0, 0.1293], ["P", "3a", 0, 0, 0.6187]], "relaxed_in": "r²SCAN", "starting_structure": "a calculated one from the Materials Project"}, "ground_state": {"method": "r²SCAN", "program": "dft", "energy_above_hull_meV_per_atom": 42, "magnetic_order": "none"}, "notes_on_the_results": {"notes": ["The same calculation in plain r²SCAN gives 1119.40 eV. Part of that difference is the core's own, and alike in all of the element's crystals.", "The remaining notes are on the crystal's structure and ground state.", "Another structure of this formula, one from Alexandria in space group I-42d, lies 30 meV per atom below the crystal.", "At its size, the gap in r²SCAN is typically 20 to 40% too narrow, by our tests, and can be under half the real one."]}, "run_times": {"this_property": ["HSE06 single point (4 atoms, 96 k-points): 15 s on 16 vCPUs (AMD EPYC).", "r²SCAN DFPT permittivity and Born charges with their ground state (4 atoms, 392 k-points, 1,323-point k-mesh for the density and further k-points of its own for the field's response): 27 s on 16 vCPUs (AMD EPYC).", "pydefect, image-charge correction: 2 s on 4 vCPUs (AMD EPYC).", "HSE06 ΔSCF core-level binding energy from a ground state and a spin-polarised core-hole run (48 atoms, 8 k-points): 25 min on 32 vCPUs (Intel Xeon).", "r²SCAN single point (4 atoms, 96 k-points): 6 s on 4 vCPUs (AMD EPYC).", "r²SCAN ΔSCF core-level binding energy from a ground state and a spin-polarised core-hole run (48 atoms, 8 k-points): 84 s on 16 vCPUs (AMD EPYC).", "Together these used 14 vCPU-hours."]}}